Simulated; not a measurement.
{"formula": "InP", "space_group": "F-43m", "property": "a dopant's or impurity's charge states, levels and formation energy", "of": {"defect": "O on P's site"}, "series": ["Guests on P's site in InP (F-43m)", "O on P's site in different crystals"], "results": {"r²SCAN+rVV10": {"method": {"name": "r²SCAN+rVV10 supercell at one k-point, searched from several starting structures in PBEsol, corrected for its size, and set against HSE06's band edges", "program": "VASP 6.6.1 for the supercells and the alignment of the band edges, and our DFT code for the host's permittivities, gap in HSE06 and competing phases, with our own scripts for the search, the relaxations and the size correction", "known_error": "As it's run here, 16 levels of single donors were 0.12 eV from measured ones on average, or 39% of their mean depth. It gave no value for 4 more, which may be the harder ones. The tests of the method as it's run here weren't blind: the calculation, and our rules for which values count, were refined after results on those cases had been seen, though nothing was fitted to them. With earlier builds and no larger supercell, a blind test missed our pass mark on 20 donors, whose depths were 0.15 eV from measured ones on average (75% of the mean depth). Formation energies were checked only for 8 interstitial 3d metals in Si, and were 0.43 eV (16%) from measured ones on average, and mostly too low.", "formation_energies": "They are VASP's, all raised by 0.09 eV, which is our DFT code's difference from it on single points at a charge of +1, each with its own elements. That is because VASP's PAW files here are lighter."}, "values": {"host_band_gap_in_HSE06_eV": 1.42, "stable_charges": [1, 0, -1], "transition_levels": [{"charges": "+1/0", "above_valence_band_eV": 0.9, "below_conduction_band_eV": 0.51}, {"charges": "0/-1", "above_valence_band_eV": 1.25, "below_conduction_band_eV": 0.16}], "formation_energy_with_fermi_level_at_valence_band_top_eV": {"+1": 1.04, "0": 1.94, "-1": 3.19, "-2": 5.54}, "formation_energy_with_fermi_level_in_mid_gap_eV": 1.75, "growth_for_these_energies": {"favours_the_defect": "most", "chemical_potentials_from_elements_at_0_K_eV": {"O": -3.3}, "in_equilibrium_with": ["elemental In", "solid In₂O(PO₄) from the Materials Project"]}, "unpaired_electrons": {"+1": 0, "0": 1, "-1": 0}}, "bader_charges": {"method": "Bader's partition of r²SCAN+rVV10's density in our DFT code, on VASP's structures and spins, in units of e. They are usually much smaller than formal charges.", "by_the_cell's_charge": {"+1": {"guest": -1.25, "atom_that_it_replaces": -0.97, "nearest_neighbours": [{"element": "In", "count": 4, "mean_charge": 1.11, "in_the_perfect_crystal": 0.97}]}, "0": {"guest": -1.27, "atom_that_it_replaces": -0.97, "nearest_neighbours": [{"element": "In", "count": 4, "mean_charge": 1.06, "in_the_perfect_crystal": 0.97}]}, "−1": {"guest": -1.28, "atom_that_it_replaces": -0.97, "nearest_neighbours": [{"element": "In", "count": 4, "mean_charge": 1.0, "in_the_perfect_crystal": 0.97}]}}}, "second_code": {"method": "Our DFT code repeated the stable states in r²SCAN+rVV10 as single points on VASP's structures and spins, with its own PAW files and its own energies of the elements. It then searched each for a lower electronic state, with the spin free and the atoms held. The structures, the band edges, any change in a larger supercell and any hydrogen-like estimate are taken from the first calculation, so those aren't checked.", "levels_above_valence_band": {"(+1/0)": {"VASP_eV": 0.9, "dft_eV": 0.9, "difference_as_percent_of_the_gap": 0.0}, "(0/−1)": {"VASP_eV": 1.25, "dft_eV": 1.24, "difference_as_percent_of_the_gap": -0.6}}, "formation_energy_from_the_elements_in_mid_gap": {"VASP_eV": -0.94, "dft_eV": -0.84, "difference_as_percent": 9.8}, "search_by_charge": {"+1": "It found no state more than 0.05 eV lower.", "0": "It found no state more than 0.05 eV lower.", "−1": "It found no state more than 0.05 eV lower."}}, "g0w0": {"method": "Our DFT code ran G₀W₀ from r²SCAN, without spin–orbit coupling, on the host's own cell, with a k-mesh of 4×4×4, and on the defect's closed shells, with the supercell's 54 sites and one k-point. A closed shell's quasiparticle gives the level with the atoms held, and our own code corrects that for the cell's size, taking its charge as a point. VASP's energy of the relaxation that follows is added where an electron leaves, and subtracted where one arrives. A level that takes several electrons at once is the mean of its steps. These levels weren't converged in the cell's size or checked against measurements, and a d or f level can depend strongly on the functional from which G₀W₀ starts.", "host's_gap_eV": 1.41, "levels": {"(+1/0)": {"r²SCAN+rVV10's_level_as_percent_of_HSE06's_gap": 64, "G₀W₀'s_level_above_its_valence_band_eV": 0.99, "as_percent_of_its_gap": 70, "steps": [{"from_charge": 1, "to_charge": 0, "G₀W₀'s_level_with_the_atoms_held_eV": 1.09, "r²SCAN+rVV10's_relaxation_energy_eV": 0.1}]}, "(0/−1)": {"r²SCAN+rVV10's_level_as_percent_of_HSE06's_gap": 88, "G₀W₀'s_level_above_its_valence_band_eV": 1.35, "as_percent_of_its_gap": 96, "steps": [{"from_charge": -1, "to_charge": 0, "G₀W₀'s_level_with_the_atoms_held_eV": 1.2, "r²SCAN+rVV10's_relaxation_energy_eV": 0.15}]}}}}, "HSE06": {"method": {"name": "HSE06 supercell at one k-point, with the atoms relaxed from where r²SCAN+rVV10 left them after a search in PBEsol, and corrected for its size", "program": "Our DFT code, after the semilocal runs in VASP 6.6.1, with our own scripts for the search, the relaxations and the size correction", "known_error": "As it's run here, 19 levels of single donors were 0.10 eV from measured ones on average, or 32% of their mean depth. It gave no value for 1 more, which may be the harder ones. The tests of the method as it's run here weren't blind: the calculation, and our rules for which values count, were refined after results on those cases had been seen, though nothing was fitted to them. With an earlier build of VASP, no larger supercell and the atoms held, a blind test missed our pass mark on 20 donors, whose depths were 0.13 eV from measured ones on average (59% of the mean depth)."}, "values": {"host_band_gap_eV": 1.42, "stable_charges": [1, 0, -1], "transition_levels": [{"charges": "+1/0", "above_valence_band_eV": 0.99, "below_conduction_band_eV": 0.43}, {"charges": "0/-1", "above_valence_band_eV": 1.32, "below_conduction_band_eV": 0.09}], "capture_of_a_carrier": {"charge_before": 0, "captures": "hole", "zero_phonon_line_eV": 0.99, "relaxation_energy_eV": 0.16, "mean_phonon_energy_meV": 26, "huang_rhys_factor": 6.1, "classical_barrier_to_nonradiative_capture_eV": 1.1, "emission_peak_if_radiative_eV": 0.83, "emission_width_at_300_K_eV": 0.22}}}, "DD-RSH-CAM": {"method": {"name": "DD-RSH-CAM supercell at one k-point, with the atoms relaxed from where r²SCAN+rVV10 left them after a search in PBEsol, and corrected for its size", "program": "Our DFT code, after the semilocal runs in VASP 6.6.1, with our own scripts for the search, the relaxations and the size correction", "known_error": "As it's run here, 20 levels of single donors were 0.15 eV from measured ones on average, or 50% of their mean depth, and mostly too deep. The tests of the method as it's run here weren't blind: the calculation, and our rules for which values count, were refined after results on those cases had been seen, though nothing was fitted to them. With an earlier build of VASP, no larger supercell and the atoms held, a blind test missed our pass mark on 17 donors, whose depths were 0.19 eV from measured ones on average (79% of the mean depth)."}, "values": {"host_band_gap_eV": 1.45, "stable_charges": [1, 0, -1], "transition_levels": [{"charges": "+1/0", "above_valence_band_eV": 0.97, "below_conduction_band_eV": 0.49}, {"charges": "0/-1", "above_valence_band_eV": 1.3, "below_conduction_band_eV": 0.15}]}}}, "formation_energy_from_the_elements_in_mid_gap": {"about": "The guest comes from its element at 0 K, and any atom that it replaces returns to its own, so no compound limits their chemical potentials. The Fermi level is in the middle of HSE06's gap, and each method has its own lowest charge there. The elements have r²SCAN's structures and magnetic orders in each method, but for weak moments and moves worth under 0.05 eV, and any change that r²SCAN found in a larger supercell is added in each. Unless it's noted otherwise, the r²SCAN and rev-vdW-DF2 values are VASP's, shifted by our DFT code's difference from it on single points in r²SCAN. The HSE06 value comes from the same code and supercells as its levels, with no dispersion forces. The rev-vdW-DF2 value comes from single points in VASP on r²SCAN's structures and spins, at each charge within 0.5 eV of the lowest in r²SCAN. HSE06's and rev-vdW-DF2's formation energies haven't been checked against measurements.", "r²SCAN+rVV10": {"program": "VASP, shifted towards our DFT code", "charge": 1, "energy_eV": -0.84}, "HSE06": {"program": "our DFT code", "charge": 1, "energy_eV": -0.49, "by_charge_with_fermi_level_at_valence_band_top_eV": {"+1": -1.2, "0": -0.22, "−1": 1.11}}, "rev-vdW-DF2": {"program": "VASP, shifted towards our DFT code", "charge": 1, "energy_eV": -1.13}, "agreement": {"on_the_sign": "they agree", "spread_eV": 0.64, "spread_as_percent_of_the_mean_size": 78}}, "explaining_quantities": {"about": "These are for the first supercell, and the charges that came out stable, except those whose energy is only an estimate. Each functional relaxes from the last one's structure, and stops once it's predicted to gain under 8 meV more (16 in r²SCAN, after its first step), so distances may be a few hundredths of an Å off its own minimum, or still the last one's. One k-point can split bonds that should be equal, by as much as 6% for a soft centre in a narrow gap, and so a splitting of that size doesn't show a real distortion. A guest's move off its site may be false too. Orbitals are Kohn–Sham ones at the supercell's one k-point, which misses the band edges, and count from that functional's own valence-band top with no correction for the cell's charge, so they aren't transition levels. The nearest atoms needn't all be bonded.", "host_band_edges_on_r²SCAN+rVV10's_structure_with_the_mean_potentials_aligned": {"r²SCAN+rVV10": {"valence_band_top_eV": 0.0, "conduction_band_bottom_eV": 1.07}, "HSE06": {"valence_band_top_eV": -0.24, "conduction_band_bottom_eV": 1.18}}, "host_static_permittivity_in_r²SCAN_principal_values": [12.5, 12.5, 12.5], "r²SCAN+rVV10": {"moments_and_shares": "within VASP's atomic spheres", "nearest_atoms_of_the_replaced_atom_Å": {"In": [2.55, 2.55, 2.55, 2.55]}, "by_charge": {"+1": {"no_atom_moved_in_this_functional": true, "nearest_atoms_Å": {"In": [2.33, 2.33, 2.38, 2.39]}, "guest_off_its_site_Å": 0.02, "largest_move_of_a_host_atom_Å": 0.21, "the_cell's_moment_μB": 0, "highest_filled_orbital": {"eV": -0.15, "percent_on_the_guest": 1}, "lowest_empty_orbital": {"eV": 0.79, "percent_on_the_guest": 9}}, "0": {"no_atom_moved_in_this_functional": true, "nearest_atoms_Å": {"In": [2.28, 2.3, 2.32, 2.32]}, "guest_off_its_site_Å": 0.04, "largest_move_of_a_host_atom_Å": 0.25, "the_cell's_moment_μB": 1, "moment_on_the_guest_μB": 0.04, "highest_filled_orbital": {"eV": 0.7, "percent_on_the_guest": 9}, "lowest_empty_orbital": {"eV": 0.92, "percent_on_the_guest": 9}}, "-1": {"no_atom_moved_in_this_functional": true, "nearest_atoms_Å": {"In": [2.25, 2.25, 2.28, 2.28]}, "guest_off_its_site_Å": 0.07, "largest_move_of_a_host_atom_Å": 0.32, "the_cell's_moment_μB": 0, "highest_filled_orbital": {"eV": 0.84, "percent_on_the_guest": 9}, "lowest_empty_orbital": {"eV": 2.06, "percent_on_the_guest": 8}}}}, "HSE06": {"moments_and_shares": "Hirshfeld's and Voronoi's, in our DFT code", "nearest_atoms_of_the_replaced_atom_Å": {"In": [2.55, 2.55, 2.55, 2.55]}, "by_charge": {"+1": {"nearest_atoms_Å": {"In": [2.34, 2.35, 2.4, 2.41]}, "guest_off_its_site_Å": 0.03, "largest_move_of_a_host_atom_Å": 0.19, "the_cell's_moment_μB": 0, "highest_filled_orbital": {"eV": -0.2, "percent_on_the_guest": 0}, "lowest_empty_orbital": {"eV": 1.3, "percent_on_the_guest": 12}}, "0": {"nearest_atoms_Å": {"In": [2.29, 2.31, 2.34, 2.34]}, "guest_off_its_site_Å": 0.04, "largest_move_of_a_host_atom_Å": 0.24, "the_cell's_moment_μB": 1, "moment_on_the_guest_μB": 0.06, "highest_filled_orbital": {"eV": 0.88, "percent_on_the_guest": 13}, "lowest_empty_orbital": {"eV": 1.42, "percent_on_the_guest": 12}}, "-1": {"nearest_atoms_Å": {"In": [2.25, 2.25, 2.29, 2.29]}, "guest_off_its_site_Å": 0.07, "largest_move_of_a_host_atom_Å": 0.31, "the_cell's_moment_μB": 0, "highest_filled_orbital": {"eV": 1.02, "percent_on_the_guest": 12}, "lowest_empty_orbital": {"eV": 2.53, "percent_on_the_guest": 5}}}}, "DD-RSH-CAM": {"moments_and_shares": "Hirshfeld's and Voronoi's, in our DFT code", "nearest_atoms_of_the_replaced_atom_Å": {"In": [2.55, 2.55, 2.55, 2.55]}, "by_charge": {"+1": {"no_atom_moved_in_this_functional": true, "nearest_atoms_Å": {"In": [2.33, 2.33, 2.38, 2.39]}, "guest_off_its_site_Å": 0.02, "largest_move_of_a_host_atom_Å": 0.21, "the_cell's_moment_μB": 0, "highest_filled_orbital": {"eV": -0.2, "percent_on_the_guest": 0}, "lowest_empty_orbital": {"eV": 1.35, "percent_on_the_guest": 12}}, "0": {"no_atom_moved_in_this_functional": true, "nearest_atoms_Å": {"In": [2.28, 2.3, 2.32, 2.32]}, "guest_off_its_site_Å": 0.04, "largest_move_of_a_host_atom_Å": 0.25, "the_cell's_moment_μB": 1, "moment_on_the_guest_μB": 0.07, "highest_filled_orbital": {"eV": 0.83, "percent_on_the_guest": 12}, "lowest_empty_orbital": {"eV": 1.46, "percent_on_the_guest": 12}}, "-1": {"nearest_atoms_Å": {"In": [2.23, 2.24, 2.27, 2.27]}, "guest_off_its_site_Å": 0.07, "largest_move_of_a_host_atom_Å": 0.32, "the_cell's_moment_μB": 0, "highest_filled_orbital": {"eV": 0.96, "percent_on_the_guest": 12}, "lowest_empty_orbital": {"eV": 2.62, "percent_on_the_guest": 5}}}}}, "structure": {"host": {"relaxed_in": "r²SCAN+rVV10", "relaxed_by": "our DFT code", "cell": {"a": 5.886}, "sites": [["In", "4a", 0, 0, 0], ["P", "4c", 0.25, 0.25, 0.25]], "starting_structure": "a measured one from the Crystallography Open Database"}, "defect_in_r²SCAN+rVV10": {"supercell_vectors_Å": [[-8.829, 0.0, 8.829], [0.0, 8.829, 8.829], [-8.829, 8.829, 0.0]], "the_16_nearest_atoms_from_the_guest_by_charge_Å": {"+1": [["In", -1.35, -1.33, -1.35], ["In", 1.35, -1.33, 1.36], ["In", 1.37, 1.39, -1.37], ["In", -1.38, 1.39, 1.38], ["P", 2.9, -2.88, 0.0], ["P", 0.01, -2.88, -2.9], ["P", -0.01, -2.88, 2.9], ["P", -2.9, -2.88, 0.0], ["P", -2.9, 0.02, -2.9], ["P", 2.9, 0.02, 2.91], ["P", 2.91, 0.02, -2.91], ["P", -2.91, 0.01, 2.91], ["P", -0.01, 2.93, -2.91], ["P", 2.91, 2.93, 0.0], ["P", -2.91, 2.93, 0.0], ["P", 0.0, 2.93, 2.91]], "0": [["In", 1.33, -1.3, 1.32], ["In", -1.34, -1.31, -1.34], ["In", 1.33, 1.35, -1.34], ["In", -1.34, 1.35, 1.33], ["P", 0.0, -2.87, 2.9], ["P", 2.9, -2.87, 0.0], ["P", -0.01, -2.87, -2.91], ["P", -2.91, -2.87, -0.01], ["P", 2.9, 0.03, 2.9], ["P", -2.91, 0.02, -2.91], ["P", -2.91, 0.04, 2.9], ["P", 2.91, 0.05, -2.92], ["P", 2.89, 2.94, -0.03], ["P", -0.03, 2.94, 2.9], ["P", -2.91, 2.94, 0.02], ["P", 0.02, 2.94, -2.91]], "-1": [["In", 1.31, -1.27, 1.3], ["In", -1.31, -1.27, -1.31], ["In", -1.31, 1.33, 1.3], ["In", 1.31, 1.33, -1.31], ["P", 0.01, -2.84, 2.9], ["P", 2.91, -2.84, 0.0], ["P", -0.02, -2.84, -2.92], ["P", -2.92, -2.84, -0.02], ["P", 2.9, 0.04, 2.89], ["P", -2.9, 0.04, -2.91], ["P", -2.92, 0.08, 2.9], ["P", 2.91, 0.09, -2.92], ["P", -0.06, 2.96, 2.89], ["P", 2.89, 2.96, -0.06], ["P", -2.9, 2.96, 0.04], ["P", 0.05, 2.96, -2.9]]}}}, "notes": {"on all the methods": ["Charges from +1 to −3 were calculated, in a supercell of 54 atoms whose images lie 12.5 Å apart. There, at one mean-value k-point, away from Γ, VASP relaxed 33 defect structures with PBEsol, and then, with r²SCAN+rVV10, the best at each charge that the defect held. A relaxation stops, often at its first step in the second functional, once it is predicted to gain under 4 meV more in the first or 8 meV in the second (16 after its first step), and that gain is counted. One that runs out of steps may have up to 50 meV left. The size correction (after Kumagai and Oba) uses a static permittivity of 12.5. Of the structures in PBEsol, 12 began from random distortions, at charges of +1, 0 and −1. Where PBEsol left other forms near the best there, the lowest few were relaxed in r²SCAN+rVV10 too. That stage found no clearly lower state that is counted.", "With r²SCAN+rVV10, VASP also ran the states that are stable or nearly so in a larger supercell, of 128 atoms whose images lie 16.6 Å apart, but at a charge of 0, a carrier that was held in the first cell didn't stay localised there by our test, which can be too strict. So they all keep the first cell's energies, of which that state's is less sure than usual.", "Only the nearest neighbours are listed, so longer bonds may be left out.", "Every value leaves out spin–orbit coupling, which in r²SCAN+rVV10 narrows the host's gap by 0.03 eV (3%).", "The host was relaxed with its symmetry kept. On a coarser k-mesh that both codes took, VASP's gap with the supercell's PAW files differs from our DFT code's in HSE06 by −0.004 eV (−0.2%), and in DD-RSH-CAM by −0.016 eV (−1.1%).", "DD-RSH-CAM's share of exact exchange comes from the electronic permittivity in r²SCAN, and wasn't made self-consistent. Fitted to the screening in the random-phase approximation on r²SCAN's bands, its inverse range is 1.20 Å⁻¹.", "The search can still miss a lower structure. In 91 settled defects of a random sample, twelve further random starting structures at each charge that they held lowered the least energy at some Fermi level by over 0.1 eV in 11, in r²SCAN's first supercell. The median of those falls was 0.4 eV (17% of the gap), and the largest 1.9 eV. Counting unstable charges too, 27 of 424 states fell by over 0.1 eV. This record's values include no such further random structures.", "These energies are the first supercell's alone, at one k-point. ", "To scale any error here, 0.1 eV is 7.1% of this crystal's gap in HSE06. The tests and other runs of ours that the methods' notes cite mostly used earlier builds of the programs."], "on r²SCAN+rVV10": ["Aligned by the mean electrostatic potential, HSE06's valence-band top lies 0.24 eV below r²SCAN+rVV10's, and its conduction-band bottom 0.11 eV above r²SCAN+rVV10's, whose gap is 1.07 eV with the supercell's settings. Unless it is said below, a deep level stays put while those edges move, so its depth changes by that edge's shift.", "At a charge of +1, it has 4 In at 2.33 to 2.39 Å, where P had 4 In at 2.55 Å. At a charge of 0, with one unpaired electron and 48% of the atoms' spin on four In and one O, it has 4 In at 2.28 to 2.32 Å, where P had 4 In at 2.55 Å. At a charge of −1, it has 4 In at 2.25 to 2.28 Å, where P had 4 In at 2.55 Å.", "The following capture's numbers are only for information, and aren't settled, since a carrier didn't stay localised in the larger supercell. At a charge of 0 the defect can capture a hole from the valence-band top, which frees 0.90 eV. The atoms then move, by 1.5 amu^½ Å in mass-weighted distance, and give 0.18 eV to phonons, so the emission peaks at 0.72 eV. Of that relaxation, 0.05 eV is the correction for the cell's size, mostly for the ions' polarisation beyond it. The motion and its forces are only those within the cell. By the forces that set off that motion, the phonons' mean energy is 25 meV, and so the Huang–Rhys factor is 7.2. That makes the band 0.16 eV wide at half its height in the cold, and 0.24 eV at 300 K. The two states' parabolas cross 0.71 eV up, which is the classical barrier to capture without light. Any error in HSE06's gap passes into these energies.", "With the Fermi level at the valence-band top, the formation energy is 7.63 eV at a charge of −3. By these runs that charge is never stable, and in a larger cell the defect may not keep it.", "O₂ is taken as no richer than at 1000 K and 1 bar, and all else is at 0 K.", "The chemical potentials rest on energies at 0 K in r²SCAN+rVV10, by our DFT code, of the elements, the host and any competing phases, each relaxed within its symmetry and searched for lower magnetic states in small cells. Those phases were picked from lists of known and predicted crystals by earlier calculations and learned potentials' estimates, so one may have been missed. Unmeasured cells that seem to be only the host with a little of the guest weren't counted."], "on HSE06": ["Our DFT code then relaxed the perfect cell and six of the defect's structures in HSE06, on the same lattice but without dispersion forces. The perfect cell's atoms hardly moved. The valence-band top is the perfect cell's highest level, moved by HSE06's step from its k-point to the true top, and the gap of 1.4 eV is HSE06's by our DFT code.", "At each structure's end our DFT code searched for a lower electronic state, with the net spin free. The atoms were held in that search, so it can miss a state that is lower only once they have moved. For the states that count it found none more than 0.03 eV lower.", "As the Fermi level rises through the gap, the defect's charge goes from +1 to 0, then −1. (+1/0) lies 0.99 eV above the valence-band top and 0.43 eV below the conduction-band bottom. (0/−1) lies 1.32 eV above the valence-band top and 0.09 eV below the conduction-band bottom.", "Counting from the valence-band top, the study from r²SCAN+rVV10's energies, in the same gap, has (+1/0) at 0.90 eV; (0/−1) at 1.25 eV.", "At a charge of +1, it has 4 In at 2.34 to 2.41 Å, where P had 4 In at 2.55 Å. At a charge of 0, with one unpaired electron and 48% of the atoms' spin on four In and one O, it has 4 In at 2.29 to 2.34 Å, where P had 4 In at 2.55 Å. At a charge of −1, it has 4 In at 2.25 to 2.29 Å, where P had 4 In at 2.55 Å.", "The defect's own relaxation in HSE06 gained 0.01 eV at +1, 0.01 eV at 0, 0.01 eV at −1, 0.06 eV at −2 and 0.03 eV at −3.", "At a charge of 0 the defect can capture a hole from the valence-band top, which frees 0.99 eV. The atoms then move, by 1.5 amu^½ Å in mass-weighted distance, and give 0.16 eV to phonons, so the emission peaks at 0.83 eV. Of that relaxation, 0.05 eV is the correction for the cell's size, mostly for the ions' polarisation beyond it. The motion and its forces are only those within the cell. By the forces that set off that motion, the phonons' mean energy is 26 meV, and so the Huang–Rhys factor is 6.1. That makes the band 0.15 eV wide at half its height in the cold, and 0.22 eV at 300 K. The two states' parabolas cross 1.1 eV up, which is the classical barrier to capture without light. Any error in HSE06's gap passes into these energies. Stiff modes rule the phonons' mean energy, so the Huang–Rhys factor is a lower bound. This hybrid's light, as it's calculated here, wasn't checked against measurement. In r²SCAN+rVV10 a carrier at a charge of 0 didn't stay localised in the larger supercell. The hybrid wasn't run there, so the first cell's small size may be what holds its own, and this capture's numbers are less sure. This capture's relaxation rests on one k-point in the first supercell, and has no usable check on more. ", "The level (0/−1) lies so near the conduction-band bottom that the charge −1 may not be stable."], "on DD-RSH-CAM": ["Our DFT code then relaxed the perfect cell and six of the defect's structures in DD-RSH-CAM, on the same lattice but without dispersion forces. The perfect cell's atoms hardly moved. The valence-band top is the perfect cell's highest level, moved by DD-RSH-CAM's step from its k-point to the true top, and the gap of 1.5 eV is DD-RSH-CAM's by our DFT code. DD-RSH-CAM's share of exact exchange falls from 100% at short range to 10% at long range, which is the inverse of the crystal's electronic permittivity, and is half way between at 0.4 Å.", "At each structure's end our DFT code searched for a lower electronic state, with the net spin free. The atoms were held in that search, so it can miss a state that is lower only once they have moved. For the states that count it found none more than 0.03 eV lower.", "As the Fermi level rises through the gap, the defect's charge goes from +1 to 0, then −1. (+1/0) lies 0.97 eV above the valence-band top and 0.49 eV below the conduction-band bottom. (0/−1) lies 1.30 eV above the valence-band top and 0.15 eV below the conduction-band bottom.", "Counting from the valence-band top, the study from r²SCAN+rVV10's energies, in HSE06's gap of 1.4 eV, has (+1/0) at 0.90 eV; (0/−1) at 1.25 eV. That puts (+1/0) 0.51 eV and (0/−1) 0.16 eV below HSE06's conduction-band bottom.", "At a charge of +1, it has 4 In at 2.33 to 2.39 Å, where P had 4 In at 2.55 Å. At a charge of 0, with one unpaired electron and 48% of the atoms' spin on four In and one O, it has 4 In at 2.28 to 2.32 Å, where P had 4 In at 2.55 Å. At a charge of −1, it has 4 In at 2.23 to 2.27 Å, where P had 4 In at 2.55 Å.", "The defect's own relaxation in DD-RSH-CAM gained 0.00 eV at +1, 0.00 eV at 0, 0.01 eV at −1, 0.04 eV at −2 and 0.06 eV at −3.", "At a charge of 0 the defect can capture a hole from the valence-band top, which frees 0.97 eV. The atoms then move, by 1.5 amu^½ Å in mass-weighted distance, and give 0.14 eV to phonons, so the emission peaks at 0.83 eV. Of that relaxation, 0.05 eV is the correction for the cell's size, mostly for the ions' polarisation beyond it. The motion and its forces are only those within the cell. By the forces that set off that motion, the phonons' mean energy is 29 meV, and so the Huang–Rhys factor is 4.8. That makes the band 0.15 eV wide at half its height in the cold, and 0.21 eV at 300 K. The two states' parabolas cross 1.2 eV up, which is the classical barrier to capture without light. Any error in DD-RSH-CAM's gap passes into these energies. Stiff modes rule the phonons' mean energy, so the Huang–Rhys factor is a lower bound. This hybrid's light, as it's calculated here, wasn't checked against measurement. In r²SCAN+rVV10 a carrier at a charge of 0 didn't stay localised in the larger supercell. The hybrid wasn't run there, so the first cell's small size may be what holds its own, and this capture's numbers are less sure. This capture's relaxation rests on one k-point in the first supercell, and has no usable check on more. "]}, "run_times": ["HSE06 single point, with a search for lower states, in our DFT code, 2 runs (54 atoms): 9 to 12 s each on one H200.", "HSE06 relaxation, with a search for lower states, in our DFT code, 7 runs (54 atoms): 10 to 31 s each on one H200.", "HSE06 band edges of the host in our DFT code (2 atoms): 9 s on 16 vCPUs (Intel Xeon).", "DD-RSH-CAM single point, with a search for lower states, in our DFT code, 2 runs (54 atoms): 12 to 23 s each on one H200.", "DD-RSH-CAM relaxation, with a search for lower states, in our DFT code, 7 runs (54 atoms): 11 to 35 s each on one H200.", "DD-RSH-CAM band edges of the host in our DFT code (2 atoms): 11 s on 16 vCPUs (AMD EPYC).", "HSE06 single point of a reference in our DFT code, 2 runs (2 to 4 atoms): 10 to 20 s each on 8 vCPUs (AMD EPYC).", "r²SCAN+rVV10 single point, with a search for lower states, in our DFT code, 4 runs (54 atoms): 41 to 164 s each on 8 vCPUs (AMD EPYC, Intel Xeon).", "r²SCAN+rVV10 single point of a reference in our DFT code, 2 runs (2 to 4 atoms): 3 to 19 s each on 8 vCPUs (AMD EPYC).", "G₀W₀ of the host in our DFT code (2 atoms): 8 s on 16 vCPUs (AMD EPYC).", "G₀W₀ of a doped supercell in our DFT code, 2 runs (54 atoms): 222 to 260 s each on 16 vCPUs (AMD EPYC)."]}